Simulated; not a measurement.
{"formula": "LiUN2", "space_group": "I4_1/amd", "property": "infrared spectrum", "method": {"name": "r²SCAN, from the harmonic vibrations at Γ and the Born charges, with those charges from Berry phases, and with the electronic permittivity in HSE06", "program": "dft", "known_error": "In our tests of r²SCAN on 200 measured infrared and Raman lines of 41 crystals, half of the frequencies were within 1.6% and nine in ten within 7%, soft ones worst, but no intensity was compared with a measurement; none of those tests was on a magnet."}, "notes": ["In our tests HSE06's electronic permittivity was 5% below the measured one in MnO, and 7 to 25% below PBEsol+U's in four oxides.", "Only a few kinds of bond are examined in naming a mode's motion, so it may also stretch others.", "The lines are at their harmonic, transverse frequencies. Stability away from Γ wasn't calculated. Intensities are areas, averaged over directions and for a mole of the formula as it's written. A relative one has the largest as 100, and is null where symmetry forbids the line. Brackets give the direction of the field that is absorbed. Only the main shares of the kinetic energy are given.", "The remaining notes are on the crystal's structure and ground state.", "A partly filled 5f shell has several states in r²SCAN, and a calculation can end in one that is up to 0.1 eV per atom above the lowest, with another gap and another ranking of the magnetic orders. In our tests against measurement, r²SCAN bound U₂N₃ too strongly, by 0.12 to 0.15 eV per atom, though it had UN's formation energy right.", "The ground state's moments on uranium are the spins alone, without the orbital moments that spin–orbit coupling brings. The real moments on uranium, and their order, may be quite different, or they may vanish.", "r²SCAN puts the filled 5f levels of uranium too high and the empty ones too low, so the real gap may be much wider than r²SCAN's.", "With spin–orbit coupling a gap in r²SCAN is usually too narrow, so it needn't be nearer the real one than the gap without.", "r²SCAN can choose the wrong magnetic order, or give one to a crystal that really has none."], "caution": "Some of these results are doubtful; see the notes after them.", "values": {"infrared_active_lines": 5, "strongest_line_cm-1": 455, "its_intensity_km_per_mol": 4785, "total_intensity_km_per_mol": 8206, "highest_polar_longitudinal_frequency_cm-1": 747, "lines": [{"frequency_cm-1": 131, "symmetry": "Eg", "relative_intensity": null, "raman_active": true, "kinetic_energy": "U 96%"}, {"frequency_cm-1": 181, "symmetry": "B1g", "relative_intensity": null, "raman_active": true, "kinetic_energy": "Li 54%, U 39%"}, {"frequency_cm-1": 207, "symmetry": "B1g", "relative_intensity": null, "raman_active": true, "kinetic_energy": "U 59%, Li 28%"}, {"frequency_cm-1": 215, "symmetry": "A2u (∥ c)", "relative_intensity": 0, "raman_active": false, "kinetic_energy": "Li 93%"}, {"frequency_cm-1": 269, "symmetry": "Eg", "relative_intensity": null, "raman_active": true, "kinetic_energy": "N 93%", "motion": "stretches Li–N"}, {"frequency_cm-1": 292, "symmetry": "Eu (⊥ c)", "relative_intensity": 8, "raman_active": false, "kinetic_energy": "N 81%, Li 17%", "motion": "stretches Li–N"}, {"frequency_cm-1": 293, "symmetry": "A2u (∥ c)", "relative_intensity": 49, "raman_active": false, "kinetic_energy": "N 87%", "motion": "stretches U–N"}, {"frequency_cm-1": 359, "symmetry": "Eu (⊥ c)", "relative_intensity": 14, "raman_active": false, "kinetic_energy": "Li 62%, N 28%"}, {"frequency_cm-1": 368, "symmetry": "Eg", "relative_intensity": null, "raman_active": true, "kinetic_energy": "Li 81%, N 15%", "motion": "stretches Li–N"}, {"frequency_cm-1": 385, "symmetry": "A1g", "relative_intensity": null, "raman_active": true, "kinetic_energy": "N 100%", "motion": "stretches U–N"}, {"frequency_cm-1": 455, "symmetry": "Eu (⊥ c)", "relative_intensity": 100, "raman_active": false, "kinetic_energy": "N 81%, Li 18%", "motion": "stretches U–N"}, {"frequency_cm-1": 472, "symmetry": "B1g", "relative_intensity": null, "raman_active": true, "kinetic_energy": "N 80%, Li 18%", "motion": "stretches U–N"}, {"frequency_cm-1": 485, "symmetry": "Eg", "relative_intensity": null, "raman_active": true, "kinetic_energy": "N 90%", "motion": "stretches U–N"}, {"frequency_cm-1": 512, "symmetry": "B2u", "relative_intensity": null, "raman_active": false, "kinetic_energy": "N 100%", "motion": "stretches U–N"}]}, "structure": {"origin_choice": 2, "cell": {"a": 4.39, "c": 11.083}, "sites": [["Li", "4a", 0, 0.75, 0.125], ["U", "4b", 0, 0.25, 0.375], ["N", "8e", 0, 0.25, 0.167]], "relaxed_in": "r²SCAN", "starting_structure": "a measured one from the Crystallography Open Database"}, "ground_state": {"method": "r²SCAN", "program": "dft", "energy_above_hull_meV_per_atom": 0, "magnetic_order": "antiferromagnetic"}, "notes_on_the_results": {"notes": ["By symmetry, the optical modes are A1g + 3B1g + 4Eg, seen in Raman spectra alone; 2A2u + 3Eu, seen in infrared spectra alone; and B2u, seen in neither.", "The Born charges, as means over directions and each element's atoms, are 1.00 for Li, 6.43 for U and −3.71 for N. A line's dipole needn't follow from the mean Born charges, since their principal values run from −5.99 to −1.33 for N.", "Spin–orbit coupling more than halves the gap in r²SCAN, so these values, which leave it out, may be far off."]}, "run_times": {"this_property": ["r²SCAN finite-difference Γ-point phonons with their ground state (8 atoms, 200 k-points, spin-polarised): 4.8 min on 16 vCPUs (AMD EPYC).", "r²SCAN single point with Berry-phase polarisation (8 atoms, 9×9×9 k-mesh, spin-polarised): 82 s on 4 vCPUs (AMD EPYC).", "r²SCAN single point with Berry-phase polarisation, 7 runs (8 atoms, 9×9×9 k-mesh, spin-polarised): 35 s to 1.8 min each on 16 vCPUs, summing to 6.2 min.", "HSE06 single point (8 atoms, 75 k-points, spin-polarised): 48 s on 16 vCPUs (AMD EPYC).", "HSE06 DFPT permittivity and Born charges with their ground state (8 atoms, 75 k-points, spin-polarised): 10 min on 16 vCPUs (AMD EPYC).", "Together these used 5.9 vCPU-hours."]}}